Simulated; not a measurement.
{"formula": "NaScAs2O7", "space_group": "C2", "property": "second-order optical susceptibility", "method": {"name": "r²SCAN perturbation theory to third order, for the electrons at low frequency with the ions held", "program": "The DFT code, with our own scripts for the figures over directions", "known_error": "In our tests on 17 crystals with gaps over 1.5 eV in r²SCAN, a main entry was typically 15% from the one measured with infrared light and at worst 3 times it, in NaNO₂, and small entries were far rougher."}, "notes": ["The response has local fields but no excitons, and keeps r²SCAN's own gap, which is about 4.6 eV on its k-mesh, though a mesh can miss the band edges.", "d is half of χ⁽²⁾, in Voigt's notation with x along a, y along b and z normal to both. Symmetry, and Kleinman's at low frequency, gives the entries that aren't listed, and all change sign in the inverted crystal.", "A powder's d is Kurtz and Perry's root mean square over orientations, which ignores phase matching. The largest d is a size, without its sign.", "Miller's ratio is the powder's d over the cube of the mean linear susceptibility.", "The remaining notes are on the crystal's structure and ground state.", "The gap in r²SCAN is typically 20 to 30% too narrow, by our tests."], "caution": "Some of these results are doubtful; see the notes after them.", "structure": {"cell": {"a": 6.959, "b": 8.74, "c": 4.828, "beta": 101.97}, "sites": [["Na", "2a", 0, 0, 0], ["Sc", "2a", 0, 0.3851, 0], ["As", "4c", 0.2143, 0.7162, 0.414], ["O", "2b", 0, 0.7925, 0.5], ["O", "4c", 0.123, 0.2051, 0.2807], ["O", "4c", 0.1685, 0.5476, 0.2535], ["O", "4c", 0.2384, 0.3531, 0.8039]], "relaxed_in": "r²SCAN", "starting_structure": "a calculated one from the Materials Project"}, "values": {"powder_d_pm_per_V": 1.1, "largest_d_with_pump_and_harmonic_polarised_alike_pm_per_V": 1.79, "light_polarised_for_that_d": "along b", "d_pm_per_V": {"d22": 1.79, "d14": 0.89, "d23": -0.72, "d16": 0.08}, "refractive_indices_for_light_polarised": {"along b": 1.756, "at θ = 27° from z and φ = 0° from x": 1.771, "at θ = 63° from z and φ = 180° from x": 1.784}, "miller_ratio_pm_per_V": 0.113}, "ground_state": {"method": "r²SCAN", "program": "dft", "energy_above_hull_meV_per_atom": 0, "magnetic_order": "none"}, "notes_on_the_results": {"notes": ["A polar vibration, at 26 cm⁻¹, is too near zero to tell whether the crystal would distort."]}, "run_times": {"this_property": ["r²SCAN DFPT Raman tensors and χ⁽²⁾ with their ground state (11 atoms, 36 k-points, 80-point k-mesh for the density and further k-points of its own for the field's response): 41 s on 16 vCPUs (AMD EPYC)."]}}